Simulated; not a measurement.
{"material": "amorphous SiO₂/largely crystalline HfO₂ with an oxide layer of 50% Ge and 50% La", "family": "dipole layers between amorphous silica and largely crystalline hafnia", "design": {"dopant": "Ge", "codopant": "La", "share": 50}, "added_cations_1e14_per_cm2": {"Ge": 3.63, "La": 3.63}, "method": "Learned potentials made this structure. NEP89 quenched the two films, and PET-MAD relaxed them, and then, with every mass set to 25 u, melted the middle of the stack at 5000 K, held it at 3200 K for 4.5 ps, cooled it to 1400 K in 9 ps and then to 100 K, and relaxed it. r²SCAN at 500 eV (PAW, Γ point, dipole correction) then relaxed it for up to 12 steps, towards 0.12 eV/Å. Atoms tagged 0 stayed where the potentials put them, and those tagged 2 moved as one body. The undoped stacks' and crystalline oxides' values were calculated beforehand in the DFT code, with the same PAW files. A threshold shift is the vacuum step of a blank, which is the same stack with a layer of HfO₂, less this stack's.", "check_against_measurements": "This method missed its check: for six elements, differences between mean shifts were 0.32 V off, where 0.25 was allowed and predicting no change gives 0.44. That supports a large change's direction, and not its size. The other quantities are unchecked. No measured shift was compared for Ge.", "limits": "There is no silicon channel, gate metal or fixed charge, and the layer was put at the interface by hand. The potentials have no explicit long-range electrostatics. PET-MAD's energies favour large dipoles more than r²SCAN's do, so it probably exaggerates differences between layers. The slab's free faces can set its gap. The melt's height is fixed by an assumed volume for each oxide, which the added thickness mostly repeats.", "note": "This is one small glass. Its step scatters from glass to glass by 0.6 to 1.2 V, depending on the layer, so only the mean of many is a prediction. A state's shares are as the DFT code divides it among the atoms, and another division would give other shares.", "zero_of_the_shifts": "The blank only adds HfO₂ to HfO₂, which should shift nothing, yet its vacuum step lies 0.26 ± 0.05 V from that of the stack with no layer, for an unknown cause. So the zero of these shifts is unsure by about that much, and those from the blank were mostly more negative than the measured ones.", "threshold_shift_of_all_cells_V": {"mean": -0.325, "standard_error": 0.071, "cells": 128, "mean_from_the_stack_with_no_layer": -0.06}, "r2SCAN": {"vacuum_step_hafnia_less_silica_eV": -1.5, "slab_gap_eV": 3.795, "highest_filled_state_shares": {"O": 0.95, "Si": 0.01, "Hf": 0.01, "La": 0.02, "Ge": 0.01}, "lowest_empty_state_shares": {"O": 0.39, "Si": 0.0, "Hf": 0.61, "La": 0.0, "Ge": 0.0}, "threshold_shift_V": 0.104, "largest_force_left_eV_per_angstrom": 0.062, "dopants": {"Ge": {"effective_coordination_number": 4.08, "oxygen_bond_angstrom": 1.766, "share_of_its_oxygens_on_Si": 0.44, "share_of_its_oxygens_on_Hf": 0.44}, "La": {"effective_coordination_number": 5.58, "oxygen_bond_angstrom": 2.46, "share_of_its_oxygens_on_Si": 0.33, "share_of_its_oxygens_on_Hf": 0.58}}, "Si_O_Si_bridges": 43, "oxygens_on_one_Si": 10, "O_O_bonds": 0}, "structure_from_the_learned_potentials": {"cell_angstrom": [10.5, 10.5, 29.0], "elements": "O O Si O Si O O O O O Si Si O O O O O O O Si O O Si O O O O O Si O O O O Si O Si O Si O O Si O O O Si O O O Si O Si Si Si Si Si O O O O O O O O O Si Si Si Si O Si O Si O O O Hf O O O O O O O Hf Hf O O O O O Hf Hf O O O O O O Hf Hf O O Hf O Hf O O Hf Hf O Hf Hf O O Hf O Hf O O Hf O O O O O O Hf O Hf O O Hf O O O Hf O Hf Hf O O Hf Hf O O O La La O Ge O O O Ge O O O O O O Ge O La O Ge La", "tags": "1110110010000111110001001100101010111010100110110100000000110000011111112122121211122221112122111121111112211221122212222121222211221112112221121111111111111111111111", "positions_angstrom": [[0.976, 3.413, 11.6], [10.282, 3.915, 9.306], [2.088, 0.528, 9.467], [2.556, 7.418, 8.714], [10.494, 2.75, 10.432], [4.322, 7.347, 16.683], [2.048, 0.667, 7.887], [3.734, 3.728, 5.953], [1.615, 9.549, 9.85], [0.396, 8.59, 7.669], [4.088, 7.032, 8.363], [5.14, 9.681, 6.834], [4.251, 5.845, 7.276], [9.798, 10.467, 13.571], [4.564, 1.107, 12.34], [5.529, 3.848, 13.806], [0.351, 7.378, 10.104], [0.121, 6.724, 12.855], [7.866, 5.01, 7.564], [4.957, 4.532, 6.638], [5.914, 10.472, 8.036], [8.083, 0.064, 9.495], [1.022, 4.642, 8.527], [4.654, 8.32, 7.574], [6.174, 1.759, 10.319], [6.312, 8.757, 10.071], [7.579, 8.41, 7.865], [7.849, 2.363, 8.304], [7.091, 3.377, 13.686], [9.134, 9.117, 5.792], [9.045, 2.945, 17.685], [1.551, 3.405, 7.615], [7.15, 4.307, 9.963], [1.189, 8.236, 9.017], [3.085, 7.733, 14.039], [9.948, 7.118, 11.434], [4.659, 8.056, 11.964], [7.139, 3.821, 8.384], [3.019, 4.559, 12.734], [9.204, 5.132, 5.421], [2.475, 3.997, 11.211], [6.347, 9.361, 5.759], [3.873, 10.435, 6.161], [2.124, 4.862, 9.806], [4.58, 8.027, 13.577], [7.524, 7.031, 5.678], [6.648, 6.459, 11.487], [0.953, 1.531, 9.997], [2.306, 0.413, 6.303], [3.625, 0.736, 9.938], [7.704, 5.474, 6.016], [7.001, 9.549, 8.859], [0.225, 5.644, 5.809], [2.143, 3.384, 6.073], [7.676, 8.526, 6.239], [5.615, 3.677, 7.854], [6.231, 4.824, 5.609], [2.024, 1.841, 5.57], [4.842, 6.645, 9.713], [8.981, 2.195, 10.732], [0.423, 7.21, 5.353], [0.58, 5.734, 7.402], [1.295, 9.807, 5.637], [1.266, 4.502, 5.244], [0.193, 8.676, 6.078], [5.642, 7.516, 10.819], [7.638, 5.221, 11.207], [7.745, 1.621, 9.79], [9.082, 5.837, 10.93], [3.921, 3.901, 14.037], [3.773, 3.096, 10.812], [4.606, 1.679, 10.826], [9.078, 6.919, 21.921], [3.856, 0.367, 20.1], [7.329, 9.671, 23.695], [5.581, 8.382, 23.315], [5.534, 1.021, 15.14], [2.083, 4.399, 21.731], [4.047, 8.442, 19.473], [3.832, 1.989, 23.754], [2.057, 5.518, 17.919], [5.2, 9.369, 14.252], [7.433, 2.998, 19.682], [9.085, 3.14, 23.319], [0.33, 0.555, 22.221], [5.586, 4.39, 21.734], [0.334, 1.989, 23.748], [6.918, 10.048, 12.452], [0.387, 0.082, 20.056], [7.07, 8.371, 19.596], [9.079, 8.383, 23.314], [8.916, 9.555, 19.678], [3.826, 9.673, 23.689], [7.33, 7.231, 23.742], [5.828, 2.834, 17.76], [3.864, 3.142, 19.541], [3.569, 5.609, 20.13], [9.48, 7.941, 18.807], [7.33, 5.8, 22.215], [6.484, 9.716, 15.92], [8.091, 8.723, 14.54], [0.029, 7.363, 16.112], [5.548, 9.731, 19.642], [1.74, 7.965, 18.665], [2.241, 9.7, 19.566], [3.828, 7.233, 23.741], [3.83, 4.428, 23.687], [2.085, 4.111, 19.528], [9.079, 4.233, 19.578], [0.326, 9.674, 23.686], [3.829, 5.802, 22.215], [7.317, 6.746, 18.33], [7.329, 8.145, 16.874], [7.334, 1.987, 23.756], [3.831, 0.555, 22.227], [0.332, 4.43, 23.682], [5.609, 4.044, 19.546], [5.584, 9.641, 21.736], [2.081, 6.921, 21.917], [5.585, 3.137, 23.322], [2.083, 1.669, 21.933], [5.778, 0.024, 17.754], [5.58, 6.915, 21.925], [8.966, 5.565, 17.923], [2.078, 9.645, 21.731], [9.083, 4.394, 21.732], [2.083, 3.141, 23.317], [5.584, 1.666, 21.94], [0.418, 1.617, 18.268], [7.283, 0.427, 19.982], [9.081, 1.669, 21.935], [7.332, 0.552, 22.228], [0.293, 5.539, 19.946], [7.484, 5.555, 20.094], [5.48, 5.804, 18.518], [2.079, 8.385, 23.31], [3.233, 2.671, 14.746], [7.365, 1.582, 18.082], [0.33, 5.804, 22.209], [7.335, 4.427, 23.69], [9.074, 9.644, 21.735], [0.29, 6.655, 18.025], [3.573, 6.782, 18.489], [0.331, 7.234, 23.737], [8.961, 8.386, 11.697], [0.245, 2.945, 19.8], [3.812, 1.901, 16.854], [1.582, 6.179, 14.509], [7.867, 0.568, 16.19], [5.155, 6.181, 15.697], [5.645, 6.875, 14.153], [7.131, 1.913, 13.11], [1.882, 2.913, 17.847], [9.54, 3.193, 15.933], [9.22, 0.334, 18.197], [1.924, 0.256, 17.878], [7.997, 3.504, 15.053], [7.762, 4.476, 12.67], [6.696, 5.652, 16.304], [10.321, 4.674, 15.505], [8.496, 9.524, 12.946], [3.822, 5.09, 15.221], [9.945, 9.939, 15.738], [0.036, 1.743, 16.062], [5.862, 0.655, 13.419], [8.473, 6.378, 15.014]]}, "structure_after_r2SCAN": {"cell_angstrom": [10.5, 10.5, 29.0], "elements": "O O Si O Si O O O O O Si Si O O O O O O O Si O O Si O O O O O Si O O O O Si O Si O Si O O Si O O O Si O O O Si O Si Si Si Si Si O O O O O O O O O Si Si Si Si O Si O Si O O O Hf O O O O O O O Hf Hf O O O O O Hf Hf O O O O O O Hf Hf O O Hf O Hf O O Hf Hf O Hf Hf O O Hf O Hf O O Hf O O O O O O Hf O Hf O O Hf O O O Hf O Hf Hf O O Hf Hf O O O La La O Ge O O O Ge O O O O O O Ge O La O Ge La", "tags": "1110110010000111110001001100101010111010100110110100000000110000011111112122121211122221112122111121111112211221122212222121222211221112112221121111111111111111111111", "positions_angstrom": [[0.98, 3.433, 11.55], [10.272, 3.913, 9.287], [2.059, 0.527, 9.461], [2.556, 7.418, 8.714], [10.474, 2.75, 10.414], [4.262, 7.568, 16.462], [2.048, 0.667, 7.887], [3.734, 3.728, 5.953], [1.603, 9.548, 9.856], [0.396, 8.59, 7.669], [4.088, 7.032, 8.363], [5.14, 9.681, 6.834], [4.251, 5.845, 7.276], [9.723, 10.573, 13.278], [4.448, 1.263, 12.243], [5.468, 4.01, 13.636], [0.366, 7.374, 10.102], [-0.171, 6.836, 12.821], [7.866, 5.01, 7.564], [4.957, 4.532, 6.638], [5.914, 10.472, 8.036], [8.068, 0.074, 9.505], [1.022, 4.642, 8.527], [4.654, 8.32, 7.574], [6.135, 1.796, 10.245], [6.292, 8.753, 10.041], [7.579, 8.41, 7.865], [7.849, 2.363, 8.304], [7.01, 3.483, 13.561], [9.134, 9.117, 5.792], [8.952, 3.072, 17.444], [1.551, 3.405, 7.615], [7.092, 4.325, 9.953], [1.189, 8.236, 9.017], [2.914, 7.881, 13.871], [9.821, 7.206, 11.323], [4.519, 8.143, 11.806], [7.139, 3.821, 8.384], [2.994, 4.698, 12.588], [9.204, 5.132, 5.421], [2.453, 4.055, 11.126], [6.347, 9.361, 5.759], [3.873, 10.435, 6.161], [2.092, 4.943, 9.768], [4.409, 8.177, 13.413], [7.524, 7.031, 5.678], [6.586, 6.511, 11.506], [0.914, 1.519, 9.985], [2.306, 0.413, 6.303], [3.601, 0.763, 9.881], [7.704, 5.474, 6.016], [7.001, 9.549, 8.859], [0.225, 5.644, 5.809], [2.143, 3.384, 6.073], [7.676, 8.526, 6.239], [5.615, 3.677, 7.854], [6.231, 4.824, 5.609], [2.024, 1.841, 5.57], [4.856, 6.606, 9.686], [8.955, 2.215, 10.725], [0.423, 7.21, 5.353], [0.58, 5.734, 7.402], [1.295, 9.807, 5.637], [1.266, 4.502, 5.244], [0.193, 8.676, 6.078], [5.586, 7.538, 10.782], [7.58, 5.292, 11.144], [7.723, 1.63, 9.785], [8.983, 5.934, 10.763], [3.87, 4.044, 13.889], [3.744, 3.181, 10.669], [4.559, 1.759, 10.713], [8.921, 7.069, 21.619], [3.705, 0.526, 19.794], [7.172, 9.822, 23.392], [5.424, 8.533, 23.013], [5.44, 1.178, 14.962], [1.926, 4.55, 21.429], [3.888, 8.593, 19.21], [3.676, 2.139, 23.451], [1.917, 5.679, 17.597], [5.032, 9.532, 14.052], [7.305, 3.136, 19.397], [8.928, 3.291, 23.017], [0.173, 0.706, 21.918], [5.43, 4.541, 21.432], [0.177, 2.14, 23.446], [6.803, 10.189, 12.271], [0.24, 0.242, 19.767], [6.908, 8.516, 19.29], [8.922, 8.534, 23.011], [8.747, 9.692, 19.385], [3.669, 9.824, 23.387], [7.173, 7.382, 23.439], [5.696, 2.972, 17.494], [3.718, 3.313, 19.229], [3.403, 5.773, 19.836], [9.334, 8.066, 18.563], [7.173, 5.95, 21.913], [6.364, 9.83, 15.681], [7.99, 8.85, 14.275], [-0.068, 7.494, 15.85], [5.397, 9.868, 19.353], [1.6, 8.115, 18.38], [2.097, 9.844, 19.279], [3.671, 7.384, 23.439], [3.674, 4.579, 23.385], [1.931, 4.27, 19.229], [8.941, 4.365, 19.292], [0.169, 9.825, 23.383], [3.672, 5.953, 21.913], [7.191, 6.872, 18.038], [7.27, 8.298, 16.617], [7.178, 2.137, 23.454], [3.674, 0.706, 21.925], [0.175, 4.58, 23.38], [5.48, 4.184, 19.245], [5.427, 9.792, 21.434], [1.924, 7.072, 21.615], [5.428, 3.288, 23.019], [1.926, 1.82, 21.631], [5.649, 0.158, 17.479], [5.423, 7.066, 21.622], [8.846, 5.695, 17.637], [1.921, 9.796, 21.429], [8.926, 4.545, 21.429], [1.926, 3.291, 23.015], [5.427, 1.816, 21.638], [0.279, 1.748, 18.026], [7.124, 0.577, 19.692], [8.924, 1.82, 21.633], [7.175, 0.703, 21.926], [0.16, 5.687, 19.658], [7.332, 5.691, 19.795], [5.324, 5.942, 18.237], [1.922, 8.536, 23.008], [3.151, 2.814, 14.553], [7.23, 1.718, 17.785], [0.173, 5.955, 21.907], [7.178, 4.578, 23.387], [8.918, 9.795, 21.432], [0.148, 6.806, 17.77], [3.422, 6.944, 18.211], [0.174, 7.384, 23.435], [8.854, 8.505, 11.446], [0.107, 3.092, 19.549], [3.671, 2.014, 16.65], [1.48, 6.254, 14.352], [7.753, 0.681, 15.917], [5.066, 6.343, 15.517], [5.496, 7.046, 13.973], [7.037, 2.047, 12.926], [1.714, 3.066, 17.577], [9.442, 3.31, 15.699], [9.078, 0.467, 17.921], [1.785, 0.392, 17.596], [7.842, 3.554, 14.961], [7.776, 4.583, 12.614], [6.612, 5.807, 16.086], [10.2, 4.778, 15.215], [8.396, 9.647, 12.691], [3.748, 5.224, 15.077], [9.844, 10.073, 15.46], [-0.066, 1.865, 15.812], [5.769, 0.798, 13.257], [8.39, 6.523, 14.728]]}, "run_times": ["melt and quench of 2 cells with the learned potential PET-MAD, 64 runs (166 atoms): 2,904 to 7,029 s each on 4 vCPUs (AMD EPYC, Intel Xeon).", "r²SCAN relaxation, 128 runs (166 atoms): 100 to 1,535 s each on 16 vCPUs (AMD EPYC, Intel Xeon).", "HSE06 single point, 4 runs (166 atoms): 404 to 807 s each on 16 vCPUs (AMD EPYC, Intel Xeon)."]}